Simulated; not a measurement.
{"fragment": "SiH3", "formula": "SiH3", "face": "Ru(10-11)", "about": "Part of a network of reactions for the thermal atomic layer deposition of Ru on itself. The slab was cut from the crystal at rev-vdW-DF2's lattice (a = 2.711, c = 4.276 Å), and is 6.5 Å thick, with its lowest 50% of atoms held. In rev-vdW-DF2 its surface energy is 10% above that of the lowest face that was tried, (0001). In rev-vdW-DF2's tests of this slab with Cl, CO and an adatom, a finer k-mesh than the energies' moved an energy of adsorption by up to 0.02 eV (1.0%), a wider cell (where the site was the same) by 0.008 eV (0.4%), and more held layers by 0.09 eV (4.8%), where the percentages are of those energies' mean size.", "method": "Plane-wave PAW DFT. rev-vdW-DF2 made the structures and vibrations, from starts that learned potentials proposed, and r²SCAN+rVV10, optB88-vdW and RPBE are single points on those structures. optB88-vdW is close kin to rev-vdW-DF2, so their agreement shows little, and RPBE has no dispersion, so it binds large fragments too weakly. A star marks what is adsorbed. Each fragment is alone in its cell on a clean face, where a film that grows is crowded and rough. Energies are electronic, with no zero-point energy unless they say so. The slab is Ru56, with its lowest 28 atoms held, in a cell of 0.93 nm² by 22.5 Å, with a dipole correction. Its k-mesh is 2×2 shifted for structures and 3×3 for energies, which are extrapolated from a Gaussian smearing of 0.2 eV. Each energy had a search for lower electronic states. rev-vdW-DF2's also tested for a magnet, and the other methods have spin only where it found one. Free molecules and solids were relaxed in rev-vdW-DF2 too, in cells and meshes of their own, and each method has one cutoff for them and the slab. Atoms count as bonded within 1.22 times the sum of their covalent radii plus 0.1 Å, and hollows of different stacking aren't told apart. Wavenumbers are with the slab held still, so by the reduced mass the stretch of a bond to one of its atoms is too low, by up to about half where that atom is much the lighter.", "search": "The learned potential PET-MAD relaxed 32 starts, which were made by docking it at random sites. It then tried 16 changes to the lowest. Another learned potential relaxed 96 more starts. DFT relaxed 2 of the proposed structures.", "known_errors": ["Against 9 binding energies of H, O and small molecules on Ru, Rh and Ir, derived from measurements, the mean absolute error was 0.33 eV (29% of the mean size) in rev-vdW-DF2, 0.49 (43%) in r²SCAN+rVV10, 0.33 (29%) in optB88-vdW and 0.29 (25%) in RPBE. In rev-vdW-DF2, all of them were too strong. RPBE's error is mostly that of NH₃ and two alkanes, which it binds too weakly or not at all. In rev-vdW-DF2, 7 differences between them of over 0.2 eV (0.61 on average) were 25% off, and 100% had the right sign. So rev-vdW-DF2 missed our pass mark (0.2 eV and 25%, with differences under 50% off and 85% right in sign). Trends between faces are barely tested. No measured case had a halogen, a precursor or a large ligand, or was on Mo or a compound.", "A random 75 early fragments were searched again, about three times as hard and from another seed. In rev-vdW-DF2 that found a state over 0.1 eV lower (3% of a mean formation energy) in 6 of them, by at most 0.8 eV. The larger ones among them had had about 50 to 65 starts on PET-MAD, where later ones have 112."], "first_starts_that_became_something_else_on_PET-MAD": {"SiH* + 2 H*": 11, "3 H* + Si*": 9, "SiH2* + H*": 1}, "formation_energy_eV": {"reaction": "SiH4(g) → SiH3* + 0.5 H2(g)", "rev-vdW-DF2": -2.59, "r²SCAN+rVV10": -2.95, "optB88-vdW": -2.4, "RPBE": -1.98, "range": "0.97 eV, 39% of their mean size (0.55 eV without RPBE)", "signs": "agree"}, "in_rev-vdW-DF2": {"bonded": "Si to 3 Ru; H to 1 Ru (×2)", "bonds_to_the_slab_Å": {"Si1–Ru(s)": [2.35, 2.41, 2.41], "H2–Ru(s)": [1.73], "H3–Ru(s)": [1.73]}, "own_bonds_Å": {"Si1–H2": 1.76, "Si1–H3": 1.76, "Si1–H4": 1.49}, "bader_charge_e": 0.16, "bader_charges_e": {"Si1": 1.58, "H2": -0.41, "H3": -0.4, "H4": -0.61}, "work_function_eV": {"clean": 5.2, "with_it": 4.98}, "d_band_centre_of_the_bonded_atoms_when_clean_eV": -1.38, "largest_move_of_a_slab_atom_Å": 0.13, "wavenumbers_cm-1": "180 186 356 362 403 514 590 901 923 1598 1611 2145", "structure_Å": "Si1 0.00 0.00 1.71; H2 1.10 1.37 1.81; H3 1.12 -1.36 1.81; H4 -0.32 0.00 3.17; Ru(s) -1.24 0.00 -0.29; Ru(s) 1.06 1.43 0.08; Ru(s) 1.06 -1.43 0.09"}, "doubts": ["Some of these results are doubtful; see the notes after them."], "notes_on_the_results": {"doubts": ["In DFT 1 of its 2 starts didn't stay whole, and the lowest of those became SiH2* + H*, so this minimum may be a high and short-lived one, whose energy is no guide to how strongly the face binds it."]}, "run_times": ["a search for a fragment's poses with the learned potential PET-MAD (60 atoms): 217 s on 16 vCPUs (Intel Xeon).", "relaxations with a learned potential, and not DFT (60 atoms): 13 s on one shared H100.", "rev-vdW-DF2 relaxation of a slab, 3 runs (56 to 60 atoms): 27 to 70 s each on 16 vCPUs (AMD EPYC, Intel Xeon).", "rev-vdW-DF2 single point on a slab, with a search for lower electronic states, 3 runs (56 to 60 atoms): 19 to 218 s each on 16 vCPUs (AMD EPYC).", "r²SCAN+rVV10 single point on a slab, with a search for lower electronic states, 2 runs (56 to 60 atoms): 107 to 134 s each on 16 vCPUs (AMD EPYC).", "optB88-vdW single point on a slab, with a search for lower electronic states, 2 runs (56 to 60 atoms): 40 to 45 s each on 16 vCPUs (AMD EPYC).", "RPBE single point on a slab, with a search for lower electronic states, 2 runs (56 to 60 atoms): 38 to 65 s each on 16 vCPUs (Intel Xeon).", "rev-vdW-DF2 force constants of an adsorbate by finite differences in the DFT code (60 atoms): 245 s on 16 vCPUs (AMD EPYC)."]}